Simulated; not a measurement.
{"formula": "Rb2BiCuBr6", "space_group": "Fm-3m", "property": "Bader charges", "method": {"name": "r²SCAN+rVV10, with Bader's analysis of the density", "program": "our DFT code", "known_error": "In our tests on over 100 crystals, our DFT code's and VASP's mean charges of an element differed by 0.01 e in the median, and by about 0.3 e at most, in perchlorates, where our DFT code's match a calculation with all the electrons."}, "notes": ["A Bader charge is not an oxidation state: in a salt it's usually smaller, and in an alloy it also counts how the atoms share the space.", "Our own script averages the atoms' charges, and gives any maximum of the density on a bond between two like atoms of a non-metal or metalloid to those atoms.", "The values leave out spin–orbit coupling.", "The remaining notes are on the crystal's structure and ground state.", "r²SCAN binds monovalent Cu in halides too weakly against divalent Cu and the metal, by 0.3 to 0.5 eV for each Cu atom in our tests against measurement. So it makes the real CuCl, CuBr and CuI unstable, and halides with less Cu too stable.", "r²SCAN+rVV10 puts Cu's and Ag's filled d levels too high, so such a compound's gap is typically 1 to 2 eV too narrow, and can close.", "With spin–orbit coupling a gap in r²SCAN+rVV10 is usually too narrow, so it needn't be nearer the real one than the gap without."], "structure": {"cell": {"a": 10.883}, "sites": [["Rb", "8c", 0.25, 0.25, 0.25], ["Bi", "4a", 0, 0, 0], ["Cu", "4b", 0.5, 0.5, 0.5], ["Br", "24e", 0.2613, 0, 0]], "relaxed_in": "r²SCAN+rVV10", "starting_structure": "a calculated one from the Alexandria database"}, "values": {"mean_charges_e": {"Rb": 0.88, "Bi": 1.43, "Cu": 0.66, "Br": -0.64}, "mean_basin_volumes_Å3": {"Rb": 31.1, "Bi": 21.8, "Cu": 12.3, "Br": 37.6}}, "ground_state": {"method": "r²SCAN+rVV10", "program": "our DFT code", "energy_above_hull_meV_per_atom": 39, "magnetic_order": "none"}, "run_times": {"this_property": ["Our DFT code, r²SCAN+rVV10 single point with Bader charges (10 atoms, 5×5×5 k-mesh): 9 s on 4 vCPUs (AMD EPYC)."]}}